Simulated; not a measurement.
{"subject": "Diffusion of one Mg adatom on Fe(110)", "series": ["Adatoms on Fe(110), in which the adatom changes", "Mg adatoms on metals' bcc (110) faces, in which the substrate's metal changes"], "substrate": "The cell has Fe₆₄ and one adatom, in 9.91 × 9.91 Å at 109°, and is 21.6 Å high. It was cut from the bcc crystal (a = 2.861 Å in RPBE), with close-packed rows along x, and its lowest 32 atoms are held. In RPBE the slab's moments of over 0.3 μB are all parallel. The clean slab was relaxed in each semilocal method, also from one random shake, which found nothing lower by over 0.02 eV. No other reconstruction was tried, whatever the real face does.", "method": {"RPBE": "Plane-wave PAW in the DFT code, with a cutoff of 420 eV (the middle of a smooth one), 3 × 3 k-points centred on Γ, Gaussian smearing of 0.15 eV extrapolated to zero, and a dipole correction. Spin is collinear, with a free moment. Each site and saddle is converged to 0.03 eV/Å on DFT's own forces, and each saddle's DFT curvature along its path is negative or nearly zero, unless a doubt says otherwise. Forces had an SCF tolerance of 1e-6 eV an atom, which is looser than the default. Each energy had the default, and the program's search for lower electronic states. In a magnetic slab that search keeps the order of the slab's moments.", "r²SCAN+rVV10": "Converged in the same way at its own lattice constant (-0.2%), with a cutoff of 510 eV. Its points began at RPBE's, and it had no search of its own for other sites or paths.", "search": "The learned potential PET-OMat-S v1.0.0, corrected to this case's 9 RPBE points, proposed the structures. From 6 unlike places it found 1 site and traced 2 paths between sites, and 4 exchanges with one surface atom, of which DFT followed the lowest if it came within about 0.6 eV of the hops. Every energy here is DFT's, but which sites a saddle joins, and the stability of each point in other directions, rest on that corrected potential. An exchange that DFT didn't follow can still end far below the adatom's lowest site.", "left_out": "The energies have no zero-point or thermal part, and no spin–orbit coupling. The cell is neutral, and the surface has no defects but those named."}, "known_errors": ["Against 87 measured barriers on flat faces, mostly of metals, r²SCAN+rVV10's median error is 26% (0.08 eV), more often too high than too low, which misses our mark of 20%. Between cases that share an adatom or a substrate and differ by over 0.1 eV, it has the right order in 169 of 186 pairs, with a mean error of 47% of the mean difference. The measurements have errors too, and those of different laboratories sometimes differ severalfold. On the 67 that all three have, the median errors are 25% in r²SCAN+rVV10, 26% in PBEsol and 19% in RPBE.", "Against 26 measured adsorption energies of metal atoms, nearly all on metals, r²SCAN+rVV10's median error is 26% (0.53 eV; always guessing the measured median gives 15%), and it binds too strongly in 21. That misses our mark of 10%.", "A harder search from other starts, begun on another potential, was made for 24 random cases of this sort. It changed none of 31 barriers by over 0.03 eV, and 2 more had a value in only one of the searches. Rearranged structures are only met by chance, and it met one over 0.1 eV below the usual search's lowest in 1 of those cases. In one its lowest site was 1.6 eV (20%) higher.", "In 15 random cases on flat metals, two more layers with a finer k-mesh and more vacuum changed barriers by a mean of 0.01 eV (2% of their mean size) and at most 0.03 eV, and adsorption energies by a mean of 0.04 eV (1% or less of their mean size) and at most 0.14 eV. In 1 case the larger cell gave no barrier. In one more the two cells' lowest sites were unlike structures, 2.8 eV apart.", "In 11 random cases on flat metals, a wider cell changed barriers by a mean of 0.01 eV (3% of their mean size) and at most 0.07 eV, and adsorption energies by a mean of 0.04 eV (1% of their mean size) and at most 0.11 eV. In one more the two cells' lowest sites were unlike structures, 1.1 eV apart."], "meanings": "An adsorption energy is from the clean slab and the free atom, and is negative where the atom binds. A barrier for hopping is the highest saddle on the lowest route that was found from the adatom's lowest site to a copy of it, less that site's energy. A structure counts as rearranged, and not as a site, if an atom of the slab has left its place, or if the adatom lies over 2 Å below where it would touch the slab from above (by covalent radii).", "doubts": ["Some of these results are doubtful; see the notes after them."], "energies_eV": {"barrier for hopping, in the easiest direction": {"RPBE": 0.078, "r²SCAN+rVV10": 0.07}, "adsorption energy": {"RPBE": -1.884, "r²SCAN+rVV10": -2.506}}, "rates_per_second": {"about": "At 25, 100, 250 and 400 °C, for crossing one copy of that saddle from the site that its barrier counts from, by transition-state theory with no tunnelling or recrossing. Every method takes RPBE's prefactors, which treat the adatom alone, on a held slab, as a quantum harmonic oscillator. The prefactors haven't been checked against measurements, and an error of 0.1 eV in a barrier changes a rate 49-fold at 25 °C and 5.6-fold at 400 °C.", "hopping, in the easiest direction": {"prefactor": "2.2e12, 2.2e12, 2.2e12, 2.2e12 (from vibrations of 1.9, 3.0 and 7.0 THz at the site, and 2.6 and 7.2 THz across the saddle)", "RPBE": "1.0e11, 1.9e11, 3.8e11, 5.6e11", "r²SCAN+rVV10": "1.4e11, 2.4e11, 4.6e11, 6.4e11"}}, "routes_in_RPBE": {"barrier for hopping, in the easiest direction": "Routes of this height span the whole plane. On the corrected potential one of them has 1 move, of 2.5 Å, and advances by (0.8, -2.3) Å."}, "sites_and_saddles_in_RPBE": {"lowest site": {"place": "a long bridge (the lattice's own site)", "nearest_neighbours_A": "2 Fe at 2.63, 1 Fe at 2.89, 1 Fe at 2.90", "height_over_the_clean_slab's_outermost_atom_A": 2.12, "most_displaced_atom_of_the_slab": "Fe, by 0.08 Å", "adatom's_Bader_charge_e": 1.03, "adatom's_Hirshfeld_moment_muB_along_the_top_layer's": -0.06, "change_in_the_work_function_eV": -0.72, "atoms_around_the_adatom_A": "Mg 0.00 0.00 0.00; Fe -0.84 -1.19 -2.19; Fe 0.85 1.20 -2.19; Fe -1.62 1.15 -2.11; Fe 1.63 -1.14 -2.11; Fe -3.29 -1.16 -2.09; Fe 0.00 -3.49 -2.09; Fe 0.01 3.50 -2.09; Fe 3.30 1.17 -2.09; Fe 0.01 0.01 -4.17"}, "saddle of the hop": {"energy_over_the_lowest_site_eV": 0.078, "place": "a short bridge", "nearest_neighbours_A": "2 Fe at 2.59", "height_over_the_clean_slab's_outermost_atom_A": 2.17, "most_displaced_atom_of_the_slab": "Fe, by 0.09 Å", "adatom's_Bader_charge_e": 0.98, "adatom's_Hirshfeld_moment_muB_along_the_top_layer's": -0.02, "change_in_the_work_function_eV": -0.73, "adatom's_rough_share_of_the_motion_along_the_path": 0.99, "atoms_around_the_adatom_A": "Mg 0.00 0.00 0.00; Fe 1.25 0.00 -2.26; Fe -1.25 0.01 -2.26; Fe -0.41 -2.30 -2.13; Fe 0.41 2.31 -2.13; Fe 2.06 -2.32 -2.14; Fe -2.06 2.33 -2.14"}}, "clean_surface": {"work_function_eV": {"RPBE": 4.62, "r²SCAN+rVV10": 4.99}, "top_layer's_d_band_centre_from_the_Fermi_level_eV": {"RPBE": {"Fe": -0.7}}, "largest_Hirshfeld_moment_of_an_atom_muB": {"RPBE": 2.73, "r²SCAN+rVV10": 2.88}}, "free_atom": {"moment_muB": {"RPBE": 0.0, "r²SCAN+rVV10": 0.0}}, "notes_on_the_results": {"doubts": ["For the lowest site, the program warned in r²SCAN+rVV10 that it couldn't confirm the electronic state as the lowest."]}, "run_times": ["r²SCAN+rVV10 relaxation of a bulk metal in the DFT code (1 atoms): 10 s on 8 vCPUs (AMD EPYC).", "r²SCAN+rVV10 relaxation of a clean slab (64 atoms): 313 s on 16 vCPUs (AMD EPYC).", "RPBE relaxation of a bulk metal in the DFT code (1 atoms): 7 s on 8 vCPUs (AMD EPYC).", "RPBE relaxation of a clean slab, 2 runs (64 atoms): 170 to 349 s each on 16 vCPUs (Intel Xeon).", "search for sites and paths on the learned potential PET-OMat-S v1.0.0 (65 atoms): 117 s on 8 vCPUs (Intel Xeon).", "RPBE single points that steer the search in the DFT code, 2 runs (65 atoms): 12 to 16 s each on one H100.", "search for sites and paths on the learned potential PET-OMat-S v1.0.0, corrected to the DFT points so far, 2 runs (65 atoms): 198 to 247 s each on 8 vCPUs (AMD EPYC).", "RPBE points that settle a minimum, and its search for lower states, in the DFT code (65 atoms): 25 s on one H100.", "RPBE points that settle a saddle, and its search for lower states, in the DFT code (65 atoms): 28 s on one H100.", "RPBE single point of a clean slab, with the search for lower states, in the DFT code (64 atoms): 142 s on 16 vCPUs (AMD EPYC).", "RPBE states of a free atom in the DFT code (1 atoms): 7 s on 8 vCPUs (AMD EPYC).", "RPBE single points for the adatom's vibrations in the DFT code, 2 runs (65 atoms): 26 s each on one H100.", "r²SCAN+rVV10 single point of a clean slab, with the search for lower states, in the DFT code (64 atoms): 958 s on 16 vCPUs (Intel Xeon).", "r²SCAN+rVV10 states of a free atom in the DFT code (1 atoms): 47 s on 8 vCPUs (AMD EPYC).", "r²SCAN+rVV10 points that settle a minimum, and its search for lower states, in the DFT code (65 atoms): 42 s on one H100.", "r²SCAN+rVV10 points that settle a saddle, and its search for lower states, in the DFT code (65 atoms): 57 s on one H100."]}